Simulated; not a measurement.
{"material": "amorphous Hf₀.₉Tb₀.₁O₁.₉₅ on monolayer WSe₂", "family": "amorphous insulators on monolayer channels", "design": {"channel": "WSe2", "host": "Hf", "guest": "Tb", "share": 0.1, "nitrogen": 0}, "what": "one periodic stack of amorphous Hf₀.₉Tb₀.₁O₁.₉₅ and monolayer WSe₂, with two interfaces", "formula": "Hf36Tb4W12H8O82Se24", "method": "A stack is periodic, with one perfect trigonal prismatic sheet of 12 formula units between the two faces of a film of the insulator. The film was melted and quenched alone by the learned potential PET-MAD, with every mass set to 25 u, and four hydrogens on each face, which extra anions balance (two H₂O in an oxide). Restraints kept it within 21 Å, the anions apart, and each hydrogen on an anion near its face. That potential, with D3's dispersion, laid the sheet on the film and set the stack's height. Then r²SCAN+rVV10 relaxed its atoms for up to about eight steps at Γ, and r²SCAN at one other k-point lined up the sheet and the film's middle by the potentials at their atoms. The insulator's edges are medians over 6 cells of the glass alone, which PET-MAD quenched and r²SCAN relaxed. They are from PBE0 with 1/ε∞ of exact exchange, in one snapshot of PET-MAD's zero-point and 300 K vibrations. The sheet is cut from the 2H crystal, as r²SCAN+rVV10 relaxes that. Its edges are the free sheet's in HSE06, each moved as spin–orbit coupling moves r²SCAN's. The code is our DFT code, but for the crystal, the spin–orbit shifts and the glass's ε∞, which are VASP's.", "check_against_measurements": {"summary": "This method failed its check, against 20 barriers for holes by photoemission on MoS₂ and WS₂ of one or more layers. A change of insulator was 1.31 eV off (root mean square), where 0.5 was allowed and predicting no change gives 1.28. The values were 1.0 eV off, and the worst, one each of TiO₂ and ZnO, 2.5 eV. Three changes of channel on silica were 0.95 eV off, against 0.57. Six conduction edges by internal photoemission were from 0.4 eV too low to 1.4 eV too high. These figures are from before hydrogen was tethered to the anions in the melt. The channel's gap, which the barrier for electrons subtracts, is unchecked, as are the density, the permittivity and the bonds.", "properties": {}}, "known_limit": "Where our DFT code holds a lanthanide's 4f shell in the core, it uses pslibrary's PAW files with an added f projector. That projector was set by agreement with VASP, so a repeat in VASP isn't wholly independent.", "caveats": ["The barriers rest on the dipoles of the film's faces, which the potential and the assumed amount of hydrogen set, and the standard errors leave that out. The potential feels no long-range field, and nothing keeps a film unpolarised. So a stack's barriers are for the film's middle, between faces whose own can differ by 2 eV. An insulator that is grown on a sheet may meet it quite differently, and its screening of the sheet's gap isn't included.", "A stack has a gap if r²SCAN gives it over 0.3 eV at its one k-point. The others are averaged in, and the mean is unsound if they are the majority.", "The learned potential treated Tb as Y. DFT has Tb with its 4f shell in the core, so the edges leave out any 4f levels.", "By our own rule, a cell is partly crystallised if its cations' strongest Bragg peak is over half a perfect crystal's. Glassy ones have 0.15 to 0.4 of it, and some lie between.", "The hybrid's gaps of these glasses can miss those of real films by about 2 eV either way. Silica's is 9.9 eV against a measured 8.9 (Afanas'ev and Stesmans, 2000).", "The quick quench leaves defects in some films, such as molecules of water, or silicon with under four anions."], "this_stack": {"electron_barrier_ev": 1.515, "hole_barrier_ev": 2.713, "r2scan_gap_at_one_k_point_ev": 2.288}, "mean_of_all_stacks": {"electron_barrier_ev": 1.515, "hole_barrier_ev": 2.712, "percent_with_a_gap": 100.0}, "partly_crystallised": false, "strongest_bragg_peak_of_the_cations": 0.238, "closest_pair_across_without_hydrogen": {"atoms": "Se–O", "angstrom": 2.99}, "hydrogens_on_no_anion": 0, "oxygens_with_two_or_more_hydrogens": 0, "quench_ps": 14.4, "structure_from_learned_potential": {"lattice_angstrom": [[11.424, 0.0, 0.0], [-5.712, 9.894, 0.0], [0.0, 0.0, 24.441]], "sites_fractional": [["W", 0.1457, 0.6561, 0.0665], ["Se", 0.813, 0.3217, 0.9989], ["Se", 0.8134, 0.3226, 0.1351], ["W", 0.3131, 0.9923, 0.067], ["Se", 0.9793, 0.6562, 0.999], ["Se", 0.9788, 0.6534, 0.1347], ["W", 0.1471, 0.1564, 0.0677], ["Se", 0.8133, 0.8219, 0.0014], ["Se", 0.8139, 0.8224, 0.1364], ["W", 0.3143, 0.4894, 0.0669], ["Se", 0.9794, 0.1547, 0.9998], ["Se", 0.9808, 0.1574, 0.1359], ["W", 0.4802, 0.8234, 0.0678], ["Se", 0.147, 0.4889, 0.9988], ["Se", 0.1476, 0.4902, 0.1339], ["W", 0.4802, 0.3227, 0.0674], ["Se", 0.1455, 0.9895, 0.9993], ["Se", 0.1468, 0.9904, 0.1359], ["W", 0.6468, 0.655, 0.0682], ["Se", 0.3135, 0.3223, 0.9992], ["Se", 0.3138, 0.3237, 0.1356], ["W", 0.8136, 0.9895, 0.0685], ["Se", 0.4815, 0.6573, 0.9997], ["Se", 0.4802, 0.6554, 0.1351], ["W", 0.6461, 0.1563, 0.0674], ["Se", 0.3142, 0.8244, 0.9993], ["Se", 0.3102, 0.8249, 0.1341], ["W", 0.8123, 0.4881, 0.0669], ["Se", 0.4807, 0.157, 0.9989], ["Se", 0.4798, 0.1565, 0.1359], ["W", 0.9807, 0.8225, 0.0681], ["Se", 0.6463, 0.4895, 0.9992], ["Se", 0.6471, 0.4885, 0.1358], ["W", 0.9797, 0.3224, 0.0671], ["Se", 0.6475, 0.9891, 0.0], ["Se", 0.6464, 0.9899, 0.136], ["O", 0.2224, 0.4463, 0.6992], ["O", 0.7247, 0.5229, 0.4466], ["Hf", 0.0359, 0.27, 0.4247], ["O", 0.9218, 0.8849, 0.5079], ["Hf", 0.2683, 0.2881, 0.5599], ["Hf", 0.1749, 0.254, 0.7528], ["O", 0.9489, 0.2643, 0.5875], ["O", 0.6629, 0.1168, 0.5899], ["Hf", 0.1786, 0.6758, 0.4002], ["O", 0.0142, 0.5306, 0.554], ["Hf", 0.062, 0.8326, 0.4831], ["O", 0.5463, 0.721, 0.2805], ["Hf", 0.4757, 0.7007, 0.4516], ["O", 0.1108, 0.4672, 0.3927], ["O", 0.5529, 0.3855, 0.3283], ["Hf", 0.9991, 0.6593, 0.6068], ["O", 0.3514, 0.7035, 0.6875], ["O", 0.0235, 0.6478, 0.449], ["O", 0.9703, 0.0642, 0.4231], ["O", 0.5996, 0.728, 0.6038], ["O", 0.9881, 0.5138, 0.663], ["O", 0.5381, 0.1153, 0.4198], ["O", 0.7596, 0.9506, 0.7699], ["Hf", 0.3631, 0.617, 0.3112], ["O", 0.6595, 0.8479, 0.4055], ["O", 0.8627, 0.883, 0.2971], ["O", 0.9269, 0.5766, 0.3349], ["O", 0.3294, 0.6932, 0.2364], ["O", 0.4204, 0.1198, 0.6484], ["O", 0.1999, 0.4113, 0.5971], ["Hf", 0.0256, 0.7536, 0.7471], ["O", 0.1866, 0.7326, 0.7602], ["Tb", 0.3311, 0.8907, 0.6787], ["O", 0.6633, 0.2605, 0.7592], ["O", 0.3717, 0.342, 0.7779], ["Hf", 0.5574, 0.4876, 0.4899], ["O", 0.7734, 0.9934, 0.5407], ["Hf", 0.9085, 0.9473, 0.8097], ["O", 0.6618, 0.7189, 0.4898], ["Hf", 0.2541, 0.5992, 0.7549], ["Hf", 0.8098, 0.1969, 0.532], ["O", 0.9889, 0.3839, 0.249], ["Hf", 0.4077, 0.9677, 0.3591], ["Hf", 0.0209, 0.3411, 0.6577], ["Hf", 0.0681, 0.0163, 0.6608], ["O", 0.4622, 0.5746, 0.3827], ["Hf", 0.3915, 0.378, 0.3588], ["O", 0.2946, 0.6513, 0.575], ["O", 0.454, 0.336, 0.4341], ["O", 0.9181, 0.2372, 0.3567], ["O", 0.7101, 0.6742, 0.7923], ["O", 0.4261, 0.8956, 0.6023], ["Hf", 0.967, 0.7853, 0.3213], ["O", 0.9685, 0.3638, 0.4838], ["O", 0.1821, 0.8179, 0.3457], ["Hf", 0.9777, 0.4272, 0.3251], ["O", 0.1562, 0.3081, 0.4986], ["O", 0.796, 0.122, 0.4522], ["O", 0.6667, 0.3559, 0.6377], ["Hf", 0.3321, 0.8325, 0.5268], ["O", 0.5981, 0.0194, 0.3368], ["O", 0.846, 0.9211, 0.8852], ["O", 0.4584, 0.0109, 0.7426], ["O", 0.1519, 0.8105, 0.5566], ["O", 0.0422, 0.1773, 0.6865], ["O", 0.604, 0.4363, 0.7224], ["O", 0.427, 0.0491, 0.5259], ["Hf", 0.6912, 0.7853, 0.3325], ["O", 0.7493, 0.3135, 0.3161], ["Tb", 0.4503, 0.2014, 0.7327], ["O", 0.2176, 0.1109, 0.7214], ["O", 0.8151, 0.6465, 0.6405], ["O", 0.0525, 0.1347, 0.8089], ["O", 0.1938, 0.2585, 0.3865], ["O", 0.8519, 0.266, 0.7017], ["O", 0.4407, 0.2842, 0.5334], ["O", 0.1679, 0.1168, 0.5954], ["Hf", 0.6057, 0.913, 0.591], ["O", 0.3123, 0.432, 0.2971], ["Hf", 0.3695, 0.5785, 0.6332], ["O", 0.2667, 0.8682, 0.4497], ["O", 0.8993, 0.6656, 0.5363], ["O", 0.4123, 0.418, 0.6194], ["Hf", 0.3968, 0.1422, 0.4606], ["O", 0.1017, 0.8251, 0.6675], ["Hf", 0.1565, 0.4854, 0.5271], ["O", 0.4122, 0.6216, 0.7934], ["Hf", 0.866, 0.4815, 0.4861], ["O", 0.1097, 0.0061, 0.3094], ["O", 0.8776, 0.5734, 0.7559], ["O", 0.7175, 0.3122, 0.5248], ["Hf", 0.785, 0.4047, 0.7091], ["O", 0.6538, 0.946, 0.6702], ["O", 0.65, 0.5346, 0.5608], ["O", 0.0049, 0.8528, 0.4032], ["Hf", 0.7195, 0.1682, 0.3834], ["O", 0.8843, 0.8979, 0.6242], ["O", 0.8089, 0.3739, 0.4108], ["Hf", 0.7818, 0.7491, 0.563], ["O", 0.0425, 0.7704, 0.2492], ["Hf", 0.538, 0.1916, 0.584], ["O", 0.0203, 0.8383, 0.8221], ["O", 0.4074, 0.5282, 0.4991], ["O", 0.3289, 0.0988, 0.3782], ["O", 0.7586, 0.6589, 0.3462], ["O", 0.268, 0.6462, 0.4722], ["O", 0.1719, 0.6079, 0.3117], ["Hf", 0.2141, 0.7815, 0.2656], ["O", 0.1921, 0.0489, 0.4721], ["Hf", 0.6097, 0.4997, 0.642], ["O", 0.3735, 0.9556, 0.2789], ["Tb", 0.6762, 0.0764, 0.7391], ["O", 0.5389, 0.6113, 0.6935], ["O", 0.1223, 0.4053, 0.7904], ["Hf", 0.8015, 0.938, 0.4648], ["O", 0.5144, 0.8486, 0.5064], ["Hf", 0.1344, 0.0568, 0.3905], ["Hf", 0.5187, 0.5363, 0.7683], ["Tb", 0.7368, 0.821, 0.6948], ["O", 0.3857, 0.7643, 0.3785], ["Hf", 0.7297, 0.4725, 0.3653], ["O", 0.946, 0.8835, 0.7315], ["H", 0.4167, 0.7486, 0.2198], ["H", 0.7036, 0.2783, 0.2818], ["H", 0.0701, 0.3998, 0.2309], ["H", 0.0458, 0.0212, 0.2888], ["H", 0.0813, 0.3811, 0.826], ["H", 0.7677, 0.634, 0.7867], ["H", 0.0389, 0.8152, 0.8575], ["H", 0.7628, 0.8563, 0.9021]]}, "structure_after_r2scan": {"lattice_angstrom": [[11.424, 0.0, 0.0], [-5.712, 9.894, 0.0], [0.0, 0.0, 24.441]], "sites_fractional": [["W", 0.0748, 0.6172, 0.0656], ["Se", 0.7421, 0.2829, 0.9978], ["Se", 0.7433, 0.2841, 0.1344], ["W", 0.2423, 0.9525, 0.0661], ["Se", 0.9089, 0.6174, 0.9973], ["Se", 0.9086, 0.6162, 0.1346], ["W", 0.0752, 0.1168, 0.0655], ["Se", 0.7422, 0.7833, 0.9992], ["Se", 0.7425, 0.7829, 0.1347], ["W", 0.2434, 0.4505, 0.0645], ["Se", 0.9085, 0.1168, 0.9974], ["Se", 0.9102, 0.1181, 0.1347], ["W", 0.41, 0.7834, 0.0663], ["Se", 0.0753, 0.4506, 0.9969], ["Se", 0.0782, 0.4516, 0.1325], ["W", 0.4095, 0.2835, 0.0657], ["Se", 0.0757, 0.9502, 0.9974], ["Se", 0.0754, 0.9516, 0.1347], ["W", 0.5757, 0.6156, 0.0658], ["Se", 0.2425, 0.2826, 0.9969], ["Se", 0.2424, 0.2842, 0.1337], ["W", 0.7431, 0.9513, 0.0665], ["Se", 0.4106, 0.6182, 0.9969], ["Se", 0.4094, 0.6141, 0.1333], ["W", 0.5753, 0.1166, 0.0664], ["Se", 0.2432, 0.7849, 0.9981], ["Se", 0.2417, 0.7852, 0.1337], ["W", 0.7428, 0.4504, 0.0658], ["Se", 0.4096, 0.117, 0.9976], ["Se", 0.4093, 0.1181, 0.1348], ["W", 0.9103, 0.7837, 0.0663], ["Se", 0.576, 0.4497, 0.9973], ["Se", 0.5759, 0.4497, 0.1344], ["W", 0.9095, 0.2835, 0.0658], ["Se", 0.5762, 0.9504, 0.9981], ["Se", 0.5762, 0.9503, 0.135], ["O", 0.2436, 0.4588, 0.6984], ["O", 0.7427, 0.5328, 0.4477], ["Hf", 0.055, 0.2807, 0.4252], ["O", 0.9395, 0.8952, 0.5083], ["Hf", 0.2886, 0.3005, 0.5598], ["Hf", 0.1961, 0.2649, 0.7529], ["O", 0.9684, 0.273, 0.5881], ["O", 0.6817, 0.127, 0.5902], ["Hf", 0.1943, 0.6862, 0.4001], ["O", 0.0354, 0.5431, 0.5541], ["Hf", 0.0798, 0.8439, 0.4834], ["O", 0.5642, 0.73, 0.2802], ["Hf", 0.4924, 0.7119, 0.4514], ["O", 0.1292, 0.4786, 0.3934], ["O", 0.5706, 0.3963, 0.3298], ["Hf", 0.0197, 0.672, 0.6066], ["O", 0.3765, 0.7161, 0.6875], ["O", 0.0422, 0.6593, 0.4503], ["O", 0.9878, 0.0749, 0.4246], ["O", 0.6175, 0.7385, 0.6045], ["O", 0.009, 0.5257, 0.6628], ["O", 0.5567, 0.132, 0.4197], ["O", 0.7861, 0.9632, 0.7712], ["Hf", 0.3807, 0.6289, 0.3108], ["O", 0.6775, 0.8567, 0.4058], ["O", 0.8799, 0.8936, 0.298], ["O", 0.9465, 0.5874, 0.3376], ["O", 0.3531, 0.7149, 0.2374], ["O", 0.443, 0.1312, 0.6494], ["O", 0.2199, 0.423, 0.5967], ["Hf", 0.0477, 0.7651, 0.7466], ["O", 0.2088, 0.7438, 0.7583], ["Tb", 0.3527, 0.9025, 0.6796], ["O", 0.6878, 0.2749, 0.7607], ["O", 0.3926, 0.3533, 0.7775], ["Hf", 0.5767, 0.5011, 0.4908], ["O", 0.7917, 0.0017, 0.5417], ["Hf", 0.9351, 0.9588, 0.8104], ["O", 0.6797, 0.7282, 0.4901], ["Hf", 0.277, 0.611, 0.7542], ["Hf", 0.8292, 0.2065, 0.5328], ["O", 0.9994, 0.3843, 0.2509], ["Hf", 0.4242, 0.9796, 0.3594], ["Hf", 0.0418, 0.3529, 0.6576], ["Hf", 0.0883, 0.0294, 0.661], ["O", 0.4783, 0.585, 0.3831], ["Hf", 0.4085, 0.3886, 0.3589], ["O", 0.3147, 0.6637, 0.5752], ["O", 0.468, 0.3489, 0.4354], ["O", 0.9356, 0.2477, 0.3583], ["O", 0.7347, 0.6889, 0.7889], ["O", 0.4458, 0.9076, 0.6021], ["Hf", 0.9833, 0.7938, 0.3216], ["O", 0.9871, 0.3732, 0.4848], ["O", 0.1968, 0.8274, 0.3457], ["Hf", 0.9955, 0.4372, 0.3261], ["O", 0.1774, 0.321, 0.4982], ["O", 0.8102, 0.1297, 0.4533], ["O", 0.6862, 0.3668, 0.6382], ["Hf", 0.3523, 0.8457, 0.5266], ["O", 0.6148, 0.0288, 0.3385], ["O", 0.8743, 0.9215, 0.8858], ["O", 0.4815, 0.0232, 0.744], ["O", 0.1717, 0.822, 0.5563], ["O", 0.0622, 0.1891, 0.687], ["O", 0.6264, 0.448, 0.723], ["O", 0.4464, 0.0613, 0.5256], ["Hf", 0.708, 0.7942, 0.3324], ["O", 0.7663, 0.3245, 0.3176], ["Tb", 0.4724, 0.2128, 0.734], ["O", 0.2379, 0.1219, 0.721], ["O", 0.8335, 0.659, 0.6416], ["O", 0.0778, 0.1475, 0.81], ["O", 0.2099, 0.2681, 0.3864], ["O", 0.8725, 0.2779, 0.7013], ["O", 0.4615, 0.2961, 0.5339], ["O", 0.19, 0.13, 0.5959], ["Hf", 0.6252, 0.9246, 0.5924], ["O", 0.3303, 0.4438, 0.2975], ["Hf", 0.3909, 0.5903, 0.6327], ["O", 0.2859, 0.8801, 0.4491], ["O", 0.9179, 0.6772, 0.5374], ["O", 0.4329, 0.4293, 0.619], ["Hf", 0.4146, 0.1554, 0.4609], ["O", 0.1218, 0.8368, 0.6669], ["Hf", 0.1778, 0.4978, 0.5267], ["O", 0.4345, 0.6327, 0.7927], ["Hf", 0.8853, 0.4919, 0.4869], ["O", 0.1269, 0.0148, 0.3097], ["O", 0.8991, 0.586, 0.7561], ["O", 0.7385, 0.3234, 0.5261], ["Hf", 0.8061, 0.4163, 0.7094], ["O", 0.6751, 0.9574, 0.6712], ["O", 0.6695, 0.546, 0.5615], ["O", 0.0217, 0.8631, 0.4038], ["Hf", 0.7368, 0.1784, 0.3847], ["O", 0.9042, 0.9095, 0.6249], ["O", 0.829, 0.3853, 0.4119], ["Hf", 0.8, 0.7614, 0.5636], ["O", 0.0548, 0.7744, 0.2493], ["Hf", 0.558, 0.2026, 0.5841], ["O", 0.0484, 0.8508, 0.8216], ["O", 0.4252, 0.5411, 0.5006], ["O", 0.3458, 0.1112, 0.3786], ["O", 0.7757, 0.6679, 0.3463], ["O", 0.2863, 0.6589, 0.4722], ["O", 0.188, 0.6173, 0.3112], ["Hf", 0.2296, 0.7923, 0.2654], ["O", 0.2099, 0.0591, 0.4721], ["Hf", 0.6299, 0.5109, 0.6426], ["O", 0.388, 0.9673, 0.2798], ["Tb", 0.7003, 0.0885, 0.7413], ["O", 0.5568, 0.619, 0.6941], ["O", 0.1423, 0.4159, 0.789], ["Hf", 0.8183, 0.9478, 0.4653], ["O", 0.5339, 0.8607, 0.5059], ["Hf", 0.1507, 0.0668, 0.3907], ["Hf", 0.5403, 0.5465, 0.7688], ["Tb", 0.7575, 0.8293, 0.6967], ["O", 0.4015, 0.7741, 0.3782], ["Hf", 0.7477, 0.4828, 0.3665], ["O", 0.9698, 0.8966, 0.732], ["H", 0.4416, 0.7743, 0.2223], ["H", 0.7218, 0.29, 0.283], ["H", 0.0713, 0.3776, 0.2336], ["H", 0.0641, 0.0312, 0.2889], ["H", 0.1006, 0.3922, 0.8245], ["H", 0.7903, 0.6458, 0.7844], ["H", 0.0646, 0.8272, 0.8574], ["H", 0.8053, 0.8509, 0.9076]]}, "definitions": "The barrier for holes is the channel's valence edge less the insulator's, and that for electrons is the insulator's conduction edge less the channel's. By our own rule, the glass's valence edge passes over one filled level for every 20 anions, which in oxides usually puts it 0.2 to 0.7 eV under the highest, and with nitrogen can put it further. Its conduction edge passes over up to as many empty levels that are spread over fewer than ten atoms.", "run_times": ["r²SCAN and HSE06 on the channel in our DFT code, 2 runs (3 to 12 atoms): 24 to 45 s each on 16 vCPUs (AMD EPYC, Intel Xeon).", "melt, quench and vibrations of the glass with PET-MAD, 6 runs (106 atoms): 984 to 2,112 s each on 4 vCPUs (AMD EPYC, Intel Xeon).", "r²SCAN relaxation of the glass in our DFT code, 6 runs (106 atoms): 110 to 734 s each on 16 vCPUs (AMD EPYC).", "levels of the glass in our DFT code, once with HSE06 and twice with dielectric-dependent PBE0, 6 runs (106 atoms): 487 to 1,004 s each on 16 vCPUs (AMD EPYC, Intel Xeon).", "melt and quench of the film with PET-MAD, 16 runs (130 atoms): 1,144 to 5,688 s each on 4 vCPUs (AMD EPYC, Intel Xeon).", "relaxation of the sheet on the film with PET-MAD and D3, 16 runs (166 atoms): 250 to 602 s each on 4 vCPUs (AMD EPYC, Intel Xeon).", "r²SCAN+rVV10 relaxation of the stack in our DFT code, 16 runs (166 atoms): 117 to 175 s each on 16 vCPUs (AMD EPYC, Intel Xeon)."]}